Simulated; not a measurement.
{"formula": "Rb4Ce3NpS8", "space_group": "R-3m", "property": "band gap", "method": {"name": "HSE06, without phonons or spin–orbit coupling", "program": "dft", "known_error": "We have no test on such magnets, and in our tests on four magnetic dioxides of actinides HSE06 missed the measured gap by 0.3 eV on average."}, "notes": ["Whether the gap is direct is left open, since the calculated cell is nearly 4 copies of a smaller one, whose bands it folds together.", "HSE06 with spin–orbit coupling isn't set up here for magnets.", "Spin–orbit coupling, which is left out, splits a partly filled f shell, and may change this gap markedly.", "The remaining notes are on the crystal's structure and ground state.", "r²SCAN leaves the 4f electron of trivalent Ce at the Fermi level, which can make an insulator a metal. A partly filled 4f shell has several states in r²SCAN, and a calculation can end in one that is up to 0.1 eV per atom above the lowest.", "A partly filled 5f shell has several states in r²SCAN, and a calculation can end in one that is up to 0.1 eV per atom above the lowest, with another gap and another ranking of the magnetic orders.", "The ground state's moments on neptunium are the spins alone, without the orbital moments that spin–orbit coupling brings. The real moments on neptunium, and their order, may be quite different, or they may vanish.", "r²SCAN puts the filled 5f levels of neptunium too high and the empty ones too low, so the real gap may be much wider than r²SCAN's.", "r²SCAN+rVV10 can choose the wrong magnetic order, or give one to a crystal that really has none."], "caution": "Some of these results are doubtful; see the notes after them.", "structure": {"cell": {"a": 8.454, "c": 22.779}, "sites": [["Rb", "3a", 0, 0, 0], ["Rb", "9e", 0.5, 0, 0], ["Ce", "9d", 0.5, 0, 0.5], ["Np", "3b", 0, 0, 0.5], ["S", "6c", 0, 0, 0.2333], ["S", "18h", 0.165, 0.835, 0.5659]], "relaxed_in": "r²SCAN+rVV10", "starting_structure": "a calculated one from the Alexandria database"}, "values": {"band_gap_eV": 2.0, "gap_type": null, "least_direct_gap_eV": null, "band_gap_with_spin_orbit_eV": null}, "ground_state": {"method": "r²SCAN+rVV10", "program": "dft", "energy_above_hull_meV_per_atom": 0, "band_gap_eV": 0.68, "magnetic_order": "ferromagnetic", "kind_of_order_is_decided_in_this_method": false}, "notes_on_the_results": {"notes": ["HSE06's state is the lower of two that were found with the d or f orbitals filled differently, by 53 meV per atom.", "The remaining notes are on the crystal's structure and ground state.", "The magnetic order is undecided, since the lowest states are too close to rank with confidence.", "The gap depends on the order: in r²SCAN+rVV10 and on the same k-points, another state, with opposed spins and no net moment, has a gap that is 0.07 eV wider."]}, "run_times": {"this_property": ["HSE06 single point with band energies, 2 runs (16 atoms, 16 k-points, bands at 2 k-points, spin-polarised): 4.2 to 4.7 min each on 16 vCPUs (Intel Xeon).", "PBEsol+U single point, 2 runs (16 atoms, 9 k-points, spin-polarised): 15 s to 1.9 min each on 4 vCPUs (Intel Xeon).", "PBEsol+U search for the lowest filling of the orbitals (16 atoms, 9 k-points, spin-polarised, light settings): 74 s on 4 vCPUs (Intel Xeon).", "Together these used 2.6 vCPU-hours."]}}